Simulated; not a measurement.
{"formula": "LaZr3F15", "space_group": "R3m", "property": "Seebeck coefficient against doping and temperature", "of": {"carriers": "holes"}, "method": {"name": "Boltzmann equation at a constant relaxation time, on r²SCAN's bands with spin–orbit coupling", "program": "The DFT code and BoltzTraP2 26.3.1", "known_error": "In our only tests with gaps over 1 eV in r²SCAN, on three oxides and TiCoSb, whose gaps reach 2.2 eV, it fell short of all 14 measured coefficients, typically by a third."}, "notes": ["BoltzTraP2 interpolated the bands from 26 k-points that symmetry leaves distinct, and misses further points near the edges by about 2 meV.", "Each mass is that of one parabolic band with as many holes and the same conductivity or Seebeck coefficient.", "The values without an axis are for grains of all orientations side by side.", "While one sign of carrier conducts, the coefficient depends on how the relaxation time changes with energy, and not on its length. The second set of values has scattering in proportion to the density of states, which in doped crystals missed measurements by more, nearly always falling short, and sometimes had the wrong sign.", "Doping only moves the Fermi level in the static crystal's bands, which is crude at 10²¹ per cm³. Phonon drag and polarons are left out, and whether the crystal can be so doped or so heated isn't calculated.", "The remaining notes are on the crystal's structure and ground state.", "The gap of a halide in r²SCAN is typically 25 to 35% too narrow, by our tests."], "caution": "Some of these results are doubtful; see the notes after them.", "structure": {"cell": {"a": 12.407, "c": 6.213}, "sites": [["La", "3a", 0, 0, 0.0217], ["Zr", "9b", 0.1442, 0.8558, 0.5161], ["F", "9b", 0.0741, 0.9259, 0.3107], ["F", "9b", 0.0801, 0.9199, 0.755], ["F", "9b", 0.2189, 0.7811, 0.7028], ["F", "18c", 0.0802, 0.3746, 0.2954]], "relaxed_in": "r²SCAN", "starting_structure": "a calculated one from the Open Quantum Materials Database"}, "values": {"net_doping_per_cm3": [1e+18, 1e+19, 1e+20, 1e+21], "seebeck_coefficient_microvolt_per_K": {"300 K": [758, 559, 360, 159], "600 K": [813, 615, 416, 218], "900 K": [846, 648, 450, 252]}, "seebeck_coefficient_with_scattering_by_density_of_states_microvolt_per_K": {"300 K": [738, 540, 342, 152], "600 K": [809, 611, 412, 216], "900 K": [841, 643, 445, 246]}, "seebeck_coefficient_by_axis_microvolt_per_K": {"a": {"300 K": [759, 561, 362, 161], "600 K": [816, 618, 420, 222], "900 K": [848, 650, 452, 254]}, "c": {"300 K": [753, 554, 356, 152], "600 K": [803, 605, 406, 207], "900 K": [839, 641, 442, 244]}}, "conductivity_over_relaxation_time_1e18_per_ohm_m_s": {"300 K": [0.0012, 0.012, 0.12, 1.0], "600 K": [0.00065, 0.0065, 0.065, 0.59], "900 K": [0.00047, 0.0047, 0.046, 0.44]}, "conductivity_over_relaxation_time_by_axis_1e18_per_ohm_m_s": {"a": {"300 K": [0.0014, 0.014, 0.13, 1.1], "600 K": [0.00075, 0.0075, 0.074, 0.68], "900 K": [0.00054, 0.0054, 0.054, 0.51]}, "c": {"300 K": [0.00091, 0.0091, 0.089, 0.75], "600 K": [0.00046, 0.0046, 0.046, 0.41], "900 K": [0.00032, 0.0032, 0.031, 0.29]}}, "fermi_level_below_the_valence_band_top_eV": {"300 K": [-0.19, -0.13, -0.07, 0.0], "600 K": [-0.42, -0.3, -0.18, -0.06], "900 K": [-0.67, -0.49, -0.31, -0.12]}, "conductivity_mass_in_electron_masses": {"300 K": [23, 23, 24, 28], "600 K": [43, 43, 44, 48], "900 K": [60, 60, 61, 64]}, "seebeck_mass_in_electron_masses": {"300 K": [7.7, 7.7, 7.6, 6.6], "600 K": [5.9, 6.0, 5.9, 5.6], "900 K": [5.1, 5.1, 5.1, 4.9]}, "highest_power_factor_over_relaxation_time_1e10_W_per_m_K2_s": {"300 K": 2.7, "600 K": 2.8, "900 K": 2.8}, "doping_at_that_power_factor_per_cm3": {"300 K": 6e+20, "600 K": 1e+21, "900 K": 1e+21}, "seebeck_coefficient_at_that_power_factor_microvolt_per_K": {"300 K": 203, "600 K": 218, "900 K": 252}, "gap_of_these_bands_eV": 6.68}, "ground_state": {"method": "r²SCAN", "program": "dft", "energy_above_hull_meV_per_atom": 23, "magnetic_order": "none"}, "notes_on_the_results": {"notes": ["The holes are so heavy that they may hop rather than move in bands, which the calculation assumes.", "The bands have a gap of 6.68 eV, against a gap of 6.70 eV without spin–orbit coupling. r²SCAN puts empty f bands too low and filled ones too high, so these results would be unreliable if the narrow f bands of La lay near a band edge, which this calculation doesn't tell.", "Within 0.3 eV of their top, the valence bands have maxima at a point near k = (0.99, 0, 0.24) (2 valleys) and at Γ (one valley, shared by 2 bands, 0.12 eV lower). Here k is in the reciprocal axes of the conventional cell. Valleys with a barrier of under 15 meV between them count as one.", "The highest power factor is sought among the dopings of 10¹⁷ to 10²¹ per cm³ that give the coefficient the carriers' own sign, and leave the Fermi level within 0.5 eV of the gap. At 600 and 900 K it is still rising at one of those limits."]}, "run_times": {"this_property": ["r²SCAN+SOC single point with band energies, 2 runs (19 atoms, 54 k-points): 18 s (bands at 40 k-points) and 44 s (bands at 26 k-points) on 16 vCPUs.", "BoltzTraP2, band interpolation and Boltzmann transport (19 atoms, 60 bands, 26 irreducible k-points): 13 s on 4 vCPUs (AMD EPYC).", "BoltzTraP2, band interpolation and search for valleys (19 atoms, 60 bands, 26 irreducible k-points): 3 s on 4 vCPUs (AMD EPYC).", "Together these used 18 vCPU-minutes."]}}